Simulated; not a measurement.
{"material": "amorphous Ge₀.₆Ga₀.₄O₁.₈ on 4H-SiC", "family": "amorphous insulators on GaN and silicon carbide", "design": {"channel": "4H-SiC", "host": "Ge", "guest": "Ga", "share": 0.4, "nitrogen": 0}, "what": "one cell of amorphous Ge₀.₆Ga₀.₄O₁.₈", "formula": "Ga16Ge24O72", "method": "Quenched from the melt with the learned potential PET-MAD, which also gave the vibrations, and relaxed with its cell in r²SCAN (our DFT code). The gap with vibrations is from one snapshot, so its difference from the gap at rest is noisy. A gap is at Γ. It passes over one filled level for every 20 anions, and up to as many empty ones that are spread over fewer than ten atoms. The optical permittivity is from r²SCAN in VASP.", "check_against_measurements": {"summary": "Barriers for holes were compared with 18 photoemission values from three groups, mostly of simple oxides on GaN. A change of insulator within one group's values was 0.63 eV off, against 1.03 eV for predicting no change, but among the metal oxides alone it was hardly better than predicting no change. Barriers for electrons failed the same check (1.6 eV off, no better than no change), and oxynitrides, the interface's own dipole and the other properties are unchecked.", "properties": {"barrier for holes": {"bar": "missed, with an error in a change of 0.63 eV, where 0.5 was allowed and predicting no change gives 1.03", "least_change_taken_as_resolved": "0.65 eV"}}, "failed": {"barrier for electrons": "an error in a change of 1.63 eV, against a bar of 0.50 and 1.60 for predicting no change"}}, "known_limit": "Against 12 measured cases on GaN and SiC, ten of this method's conduction edges were within about 0.8 eV, as often high as low. MgO's was about 3 eV too low, and that of an oxide of Al and Ti 1.5 eV too high. So a change in the barrier for electrons between insulators was no better than predicting none.", "caveats": ["By our own rule, a cell is partly crystallised if its cations' strongest Bragg peak is over half a perfect crystal's. Glassy ones have 0.15 to 0.4 of it, and some lie between.", "The hybrid's gaps of these glasses can miss those of real films by about 2 eV either way. Silica's is 9.9 eV against a measured 8.9 (Afanas'ev and Stesmans, 2000), and MgO's barriers on GaN are 2.3 eV for holes and 0.1 for electrons, against a measured 1.2 and 2.8 (Supardan and colleagues, 2019)."], "quench_ps": 14.7, "partly_crystallised": false, "density_g_cm3": 3.757, "optical_permittivity_zz": 2.662, "gap_ev": {"r2scan": 3.269, "hse06": 4.467, "dielectric_dependent_pbe0": 6.542, "dielectric_dependent_pbe0_with_vibrations": 6.4}, "cations": {"Ga": {"anions_around": 4.188, "median_bond_angstrom": 1.867}, "Ge": {"anions_around": 4.0, "median_bond_angstrom": 1.748}}, "largest_force_left_ev_angstrom": 0.035, "structure_from_learned_potential": {"lattice_angstrom": [[12.132, 0.0, 0.0], [0.0, 12.132, 0.0], [0.0, 0.0, 12.132]], "sites_fractional": [["Ga", 0.5366, 0.0549, 0.7462], ["O", 0.0289, 0.8046, 0.7654], ["Ge", 0.3706, 0.9072, 0.1537], ["O", 0.0321, 0.5025, 0.5183], ["Ge", 0.9132, 0.294, 0.3268], ["Ga", 0.2258, 0.8113, 0.545], ["Ga", 0.527, 0.4973, 0.149], ["O", 0.6386, 0.0793, 0.3311], ["O", 0.3838, 0.9922, 0.7734], ["O", 0.5575, 0.4065, 0.2652], ["O", 0.2976, 0.562, 0.4916], ["Ge", 0.5639, 0.2566, 0.5703], ["Ge", 0.5755, 0.1951, 0.9877], ["O", 0.1614, 0.5808, 0.7325], ["O", 0.8994, 0.0064, 0.7702], ["O", 0.906, 0.4386, 0.3145], ["O", 0.1732, 0.5209, 0.1136], ["Ge", 0.0925, 0.241, 0.1371], ["O", 0.2649, 0.7789, 0.1623], ["Ga", 0.2348, 0.7874, 0.0102], ["O", 0.5081, 0.5756, 0.618], ["O", 0.9946, 0.6439, 0.3304], ["Ga", 0.4961, 0.0625, 0.3067], ["Ge", 0.462, 0.3309, 0.3371], ["O", 0.7716, 0.6812, 0.0679], ["O", 0.7987, 0.7922, 0.7882], ["O", 0.2856, 0.1016, 0.011], ["O", 0.1324, 0.89, 0.9924], ["O", 0.4266, 0.2001, 0.2823], ["O", 0.4464, 0.9737, 0.4177], ["Ge", 0.2618, 0.0255, 0.6919], ["Ge", 0.4821, 0.4629, 0.7036], ["O", 0.8042, 0.9896, 0.1916], ["O", 0.6569, 0.9689, 0.7609], ["O", 0.5262, 0.129, 0.6211], ["Ge", 0.2298, 0.4619, 0.7729], ["Ga", 0.3629, 0.181, 0.1318], ["O", 0.471, 0.2586, 0.059], ["Ge", 0.9216, 0.7172, 0.8057], ["O", 0.6279, 0.8655, 0.0973], ["O", 0.336, 0.402, 0.3313], ["O", 0.0571, 0.3299, 0.0304], ["Ge", 0.1579, 0.2521, 0.6481], ["Ga", 0.9238, 0.2063, 0.7665], ["O", 0.5526, 0.6483, 0.1775], ["O", 0.9357, 0.6402, 0.9234], ["Ga", 0.1637, 0.0153, 0.0625], ["Ge", 0.4013, 0.6433, 0.5476], ["Ge", 0.6485, 0.7254, 0.1146], ["Ge", 0.4226, 0.8369, 0.385], ["O", 0.4438, 0.0382, 0.16], ["Ga", 0.2424, 0.4288, 0.4558], ["O", 0.3434, 0.4329, 0.6868], ["O", 0.0563, 0.8648, 0.3404], ["Ge", 0.0006, 0.7558, 0.4173], ["Ge", 0.0151, 0.5083, 0.3759], ["Ga", 0.1868, 0.8507, 0.2731], ["O", 0.2421, 0.9784, 0.2017], ["Ge", 0.722, 0.9792, 0.0754], ["O", 0.7965, 0.9453, 0.9601], ["O", 0.6471, 0.2918, 0.9076], ["O", 0.0385, 0.1758, 0.673], ["O", 0.3295, 0.7406, 0.6244], ["O", 0.8542, 0.4239, 0.0329], ["O", 0.2853, 0.6649, 0.9503], ["O", 0.9356, 0.3769, 0.8122], ["O", 0.3788, 0.4882, 0.1146], ["O", 0.6599, 0.1092, 0.0664], ["O", 0.0419, 0.2623, 0.2702], ["O", 0.8108, 0.2229, 0.255], ["O", 0.2491, 0.9552, 0.5711], ["O", 0.2757, 0.4468, 0.9076], ["O", 0.4792, 0.723, 0.4501], ["O", 0.4578, 0.8369, 0.2445], ["Ge", 0.2777, 0.5389, 0.0172], ["O", 0.0927, 0.7294, 0.5338], ["O", 0.9247, 0.6118, 0.7009], ["Ge", 0.0241, 0.9449, 0.7238], ["Ge", 0.9329, 0.3331, 0.9552], ["O", 0.5683, 0.3505, 0.6803], ["O", 0.6292, 0.4902, 0.0385], ["O", 0.6845, 0.2628, 0.4928], ["O", 0.8769, 0.81, 0.4633], ["O", 0.2753, 0.8129, 0.3949], ["O", 0.0594, 0.1068, 0.1055], ["O", 0.7451, 0.5119, 0.8518], ["O", 0.8583, 0.0629, 0.4077], ["O", 0.4656, 0.3107, 0.4793], ["O", 0.1852, 0.3095, 0.5204], ["O", 0.146, 0.4618, 0.3349], ["Ga", 0.9134, 0.954, 0.4813], ["Ge", 0.6293, 0.4364, 0.9071], ["O", 0.3733, 0.8872, 0.0066], ["O", 0.8054, 0.2083, 0.6764], ["O", 0.9156, 0.2744, 0.4694], ["O", 0.2734, 0.1664, 0.676], ["Ga", 0.8495, 0.4777, 0.7386], ["O", 0.2365, 0.2759, 0.1593], ["Ga", 0.0631, 0.6017, 0.6242], ["Ga", 0.3796, 0.0194, 0.9258], ["Ge", 0.7809, 0.9328, 0.8179], ["Ga", 0.2439, 0.4305, 0.211], ["O", 0.0201, 0.9557, 0.5815], ["O", 0.9034, 0.1973, 0.9161], ["O", 0.513, 0.49, 0.842], ["O", 0.1466, 0.3482, 0.7539], ["Ga", 0.823, 0.5624, 0.9883], ["O", 0.5103, 0.0993, 0.895], ["O", 0.1488, 0.9929, 0.7788], ["Ge", 0.8073, 0.2954, 0.5633], ["Ge", 0.7736, 0.0886, 0.2948], ["O", 0.8029, 0.4322, 0.6073]]}, "structure_after_r2scan": {"lattice_angstrom": [[12.09, -0.072, 0.231], [-0.072, 12.069, 0.604], [0.231, 0.604, 12.182]], "sites_fractional": [["Ga", 0.5436, 0.052, 0.7533], ["O", 0.0286, 0.8094, 0.7568], ["Ge", 0.3689, 0.9107, 0.1548], ["O", 0.9931, 0.5234, 0.5166], ["Ge", 0.9219, 0.3172, 0.3191], ["Ga", 0.2394, 0.7928, 0.5585], ["Ga", 0.5062, 0.5, 0.1395], ["O", 0.6457, 0.1188, 0.3031], ["O", 0.3844, 0.9997, 0.7787], ["O", 0.5328, 0.41, 0.2634], ["O", 0.3499, 0.5452, 0.4511], ["Ge", 0.5613, 0.244, 0.5618], ["Ge", 0.5787, 0.1913, 0.979], ["O", 0.1399, 0.547, 0.7399], ["O", 0.902, 0.0099, 0.7682], ["O", 0.913, 0.464, 0.3032], ["O", 0.145, 0.5004, 0.1145], ["Ge", 0.0925, 0.25, 0.1287], ["O", 0.2521, 0.7838, 0.1808], ["Ga", 0.2202, 0.7949, 0.0311], ["O", 0.5278, 0.5521, 0.6024], ["O", 0.0043, 0.6735, 0.3321], ["Ga", 0.5099, 0.0683, 0.2832], ["Ge", 0.4423, 0.316, 0.3325], ["O", 0.7727, 0.6652, 0.0673], ["O", 0.7995, 0.7905, 0.8009], ["O", 0.2795, 0.1111, 0.0078], ["O", 0.1225, 0.9036, 0.011], ["O", 0.4196, 0.1937, 0.2684], ["O", 0.4676, 0.9738, 0.4023], ["Ge", 0.2702, 0.0192, 0.6872], ["Ge", 0.4839, 0.4433, 0.699], ["O", 0.8165, 0.0041, 0.1915], ["O", 0.6563, 0.9672, 0.8017], ["O", 0.5477, 0.1055, 0.6132], ["Ge", 0.2298, 0.4434, 0.7844], ["Ga", 0.3597, 0.1852, 0.1208], ["O", 0.4766, 0.2608, 0.0452], ["Ge", 0.923, 0.7145, 0.802], ["O", 0.6496, 0.8616, 0.1174], ["O", 0.304, 0.3617, 0.3387], ["O", 0.0538, 0.323, 0.0071], ["Ge", 0.1614, 0.2503, 0.6658], ["Ga", 0.9128, 0.1935, 0.7685], ["O", 0.5378, 0.6495, 0.1569], ["O", 0.9407, 0.6299, 0.9214], ["Ga", 0.1562, 0.0252, 0.0741], ["Ge", 0.4202, 0.625, 0.5365], ["Ge", 0.6536, 0.7198, 0.1117], ["Ge", 0.4317, 0.8396, 0.3831], ["O", 0.4489, 0.0408, 0.1457], ["Ga", 0.2492, 0.4354, 0.4579], ["O", 0.3412, 0.4417, 0.6866], ["O", 0.0596, 0.8848, 0.366], ["Ge", 0.0015, 0.7595, 0.4379], ["Ge", 0.0128, 0.53, 0.3749], ["Ga", 0.1876, 0.8595, 0.2909], ["O", 0.2464, 0.9864, 0.2062], ["Ge", 0.7401, 0.9795, 0.0786], ["O", 0.8183, 0.9361, 0.9702], ["O", 0.6593, 0.2945, 0.9017], ["O", 0.0382, 0.1761, 0.6848], ["O", 0.328, 0.6893, 0.6223], ["O", 0.8441, 0.406, 0.0261], ["O", 0.2544, 0.6764, 0.9637], ["O", 0.932, 0.3745, 0.801], ["O", 0.3554, 0.4948, 0.1214], ["O", 0.6657, 0.101, 0.0529], ["O", 0.0567, 0.3004, 0.2578], ["O", 0.8375, 0.2407, 0.2409], ["O", 0.2784, 0.9294, 0.5886], ["O", 0.2788, 0.4578, 0.9136], ["O", 0.4969, 0.7322, 0.4566], ["O", 0.4549, 0.8313, 0.2417], ["Ge", 0.2543, 0.5396, 0.0211], ["O", 0.101, 0.7213, 0.5429], ["O", 0.9177, 0.6169, 0.6996], ["Ge", 0.0282, 0.9549, 0.7156], ["Ge", 0.9244, 0.3239, 0.9453], ["O", 0.5431, 0.3158, 0.6799], ["O", 0.6149, 0.4864, 0.0331], ["O", 0.6845, 0.2797, 0.488], ["O", 0.8846, 0.8186, 0.4895], ["O", 0.2832, 0.817, 0.4058], ["O", 0.0561, 0.1115, 0.1326], ["O", 0.7432, 0.5175, 0.8497], ["O", 0.8587, 0.0682, 0.402], ["O", 0.4558, 0.2822, 0.4729], ["O", 0.1639, 0.3594, 0.5619], ["O", 0.1488, 0.489, 0.3473], ["Ga", 0.9393, 0.9637, 0.4672], ["Ge", 0.6263, 0.4354, 0.907], ["O", 0.3648, 0.8921, 0.0115], ["O", 0.8018, 0.2058, 0.6733], ["O", 0.9143, 0.2903, 0.4631], ["O", 0.2714, 0.1597, 0.6389], ["Ga", 0.8394, 0.479, 0.734], ["O", 0.2365, 0.2777, 0.1449], ["Ga", 0.055, 0.5851, 0.6279], ["Ga", 0.3717, 0.0299, 0.9258], ["Ge", 0.7879, 0.9281, 0.8319], ["Ga", 0.2187, 0.4188, 0.2222], ["O", 0.0352, 0.9789, 0.5736], ["O", 0.892, 0.1874, 0.9186], ["O", 0.5125, 0.4738, 0.8312], ["O", 0.1797, 0.3066, 0.7914], ["Ga", 0.8207, 0.552, 0.986], ["O", 0.5059, 0.109, 0.8896], ["O", 0.1521, 0.9909, 0.775], ["Ge", 0.8037, 0.3056, 0.5608], ["Ge", 0.7857, 0.1048, 0.2845], ["O", 0.7866, 0.4355, 0.6102]]}, "run_times": ["r²SCAN and HSE06 on the channel's crystal in our DFT code (8 atoms): 8 s on 16 vCPUs (Intel Xeon).", "melt, quench and vibrations of the glass with PET-MAD, 6 runs (112 atoms): 1,883 to 3,172 s each on 4 vCPUs (AMD EPYC).", "r²SCAN relaxation of the glass in our DFT code, 6 runs (112 atoms): 170 to 503 s each on 16 vCPUs (AMD EPYC, Intel Xeon).", "levels of the glass in our DFT code, once with HSE06 and twice with dielectric-dependent PBE0, 6 runs (112 atoms): 434 to 572 s each on 16 vCPUs (AMD EPYC).", "melt and quench of the insulator on the channel with PET-MAD, 10 runs (292 atoms): 1,064 to 2,584 s each on 16 vCPUs (AMD EPYC).", "r²SCAN relaxation of the stack in our DFT code, 10 runs (388 atoms): 235 to 606 s each on 16 vCPUs (AMD EPYC, Intel Xeon)."]}